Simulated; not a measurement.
{"formula": "La3CeO4Se3", "space_group": "Amm2", "property": "plasma frequency and Fermi velocity", "method": {"name": "r²SCAN", "program": "The DFT code and BoltzTraP2 26.3.1", "known_error": "In our tests on 28 metals, its plasma frequencies missed the measured ones by 13% in the median and were mostly too high, most of all in the magnets Fe and FeSn, at 1.7 and 2.6 times the measured."}, "notes": ["BoltzTraP2 interpolated the bands from 612 irreducible k-points. The sums over the Fermi surface are at 300 K, without spin–orbit coupling. The plasma frequency is Drude's, unscreened. All electrons are taken to have one mean free path λ, which isn't calculated. Correlations that make electrons heavier are left out.", "These are the figures of the magnetic order that is given, and can change much with that order.", "Where Ce's 4f states lie at the Fermi level, their correlation can make the real velocity and plasma frequency far lower.", "The remaining notes are on the crystal's structure and ground state.", "r²SCAN leaves the 4f electron of trivalent Ce at the Fermi level, which can make an insulator a metal. A partly filled 4f shell has several states in r²SCAN, and a calculation can end in one that is up to 0.1 eV per atom above the lowest.", "Without a U, r²SCAN can turn an insulating oxide or halide with moments into a metal.", "r²SCAN can give a metal moments that are too large, or that the real one lacks, and can choose the wrong order."], "caution": "Some of these results are doubtful; see the notes after them.", "structure": {"cell": {"a": 8.555, "b": 4.091, "c": 13.187}, "sites": [["La", "2a", 0, 0, 0], ["La", "4c", 0.2374, 0, 0.3145], ["Ce", "2b", 0.5, 0, 0.9806], ["O", "2a", 0, 0, 0.4128], ["O", "2b", 0.5, 0, 0.3847], ["O", "4c", 0.2459, 0, 0.9109], ["Se", "2a", 0, 0, 0.6891], ["Se", "4c", 0.3542, 0, 0.6406]], "relaxed_in": "r²SCAN", "starting_structure": "a calculated one from the Open Quantum Materials Database"}, "values": {"plasma_frequency_eV": 0.53, "rms_fermi_velocity_1e5_m_per_s": 1.59, "resistivity_times_mean_free_path_1e-16_ohm_m2": 481, "lowest_plasma_frequency_eV": 0.14, "highest_plasma_frequency_eV": 0.89, "resistivity_times_mean_free_path_along_best_axis_1e-16_ohm_m2": 200, "resistivity_times_mean_free_path_along_worst_axis_1e-16_ohm_m2": null}, "ground_state": {"method": "r²SCAN", "program": "dft", "energy_above_hull_meV_per_atom": 13, "magnetic_order": "antiferromagnetic", "kind_of_order_is_decided_in_this_method": false}, "notes_on_the_results": {"notes": ["The plasma frequency is 0.89 eV along a, 0.20 along b and 0.14 along c, with a root mean square of 0.53. On their own k-mesh, these sums have 0.089 states per eV and atom at the Fermi level.", "The resistivity times λ is 200 × 10⁻¹⁶ Ω m² along a, 1000 along b and 3700 along c, with a harmonic mean of 481. A product of over 999 isn't given as a value, since it is only rough, and the k-mesh's noise can make it far too low.", "A plasma frequency under 0.2 eV may be mostly the k-mesh's noise.", "The remaining notes are on the crystal's structure and ground state.", "The magnetic order is undecided, since the states that were compared may fill their orbitals differently.", "The ground state's Fermi level lies about 0.2 eV above a gap of about 1.7 eV, with 2 electrons between them for every 22 atoms."]}, "run_times": {"this_property": ["r²SCAN single point with band energies, 7 runs (22 atoms, 192 k-points, spin-polarised): from 8.2 min (bands at 44 k-points) to 20 min (bands at 612 k-points) on 16 vCPUs (Intel Xeon), summing to 1.7 h.", "BoltzTraP2, band interpolation and Boltzmann transport, 4 runs (22 atoms, 4 bands): from 2 s (44 irreducible k-points) to 3 s (612 irreducible k-points) on 4 vCPUs (AMD EPYC), summing to 9 s.", "Together these used 28 vCPU-hours."]}}